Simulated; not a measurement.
{"fragment": "CH3CH", "formula": "C2H4", "face": "CsCl-type RuSi(110)", "about": "Part of a network of reactions for the thermal atomic layer deposition of RuSi on itself. The slab was cut from the crystal at rev-vdW-DF2's lattice (a = 2.931 Å), and is 6.3 Å thick, with its lowest 50% of atoms held and Ru and Si outermost. In rev-vdW-DF2 it had the lowest surface energy of 8 endings of 5 low-index faces that aren't polar, each in its smallest cell, at chemical potentials midway between those of the film's equilibria with its two neighbouring solids. In rev-vdW-DF2's tests of this slab with Cl, CO and an adatom, a finer k-mesh than the energies' moved an energy of adsorption by up to 0.03 eV (1.5%), a wider cell (where the site was the same) by 0.02 eV (1.1%), and more held layers by 0.04 eV (2.2%), where the percentages are of those energies' mean size. The film is taken to be this form of the crystal, though it may grow in another, or be amorphous.", "method": "Plane-wave PAW DFT. rev-vdW-DF2 made the structures and vibrations, from starts that learned potentials proposed, and r²SCAN+rVV10, optB88-vdW and RPBE are single points on those structures. optB88-vdW is close kin to rev-vdW-DF2, so their agreement shows little, and RPBE has no dispersion, so it binds large fragments too weakly. A star marks what is adsorbed. Each fragment is alone in its cell on a clean face, where a film that grows is crowded and rough. Energies are electronic, with no zero-point energy unless they say so. The slab is Ru32Si32, with its lowest 32 atoms held, in a cell of 0.97 nm² by 22.5 Å, with a dipole correction. Its k-mesh is 2×2 shifted for structures and 3×3 for energies, which are extrapolated from a Gaussian smearing of 0.2 eV. Each energy had a search for lower electronic states. rev-vdW-DF2's also tested for a magnet, and the other methods have spin only where it found one. Free molecules and solids were relaxed in rev-vdW-DF2 too, in cells and meshes of their own, and each method has one cutoff for them and the slab. Atoms count as bonded within 1.22 times the sum of their covalent radii plus 0.1 Å, and hollows of different stacking aren't told apart. Wavenumbers are with the slab held still, so by the reduced mass the stretch of a bond to one of its atoms is too low, by up to about half where that atom is much the lighter.", "search": "The learned potential PET-MAD relaxed 40 starts, which were made by docking it at random sites. It then tried 16 changes to the lowest. Another learned potential relaxed 96 more starts. DFT relaxed 3 of the proposed structures.", "known_errors": ["Against 9 binding energies of H, O and small molecules on Ru, Rh and Ir, derived from measurements, the mean absolute error was 0.33 eV (29% of the mean size) in rev-vdW-DF2, 0.49 (43%) in r²SCAN+rVV10, 0.33 (29%) in optB88-vdW and 0.29 (25%) in RPBE. In rev-vdW-DF2, all of them were too strong. RPBE's error is mostly that of NH₃ and two alkanes, which it binds too weakly or not at all. In rev-vdW-DF2, 7 differences between them of over 0.2 eV (0.61 on average) were 25% off, and 100% had the right sign. So rev-vdW-DF2 missed our pass mark (0.2 eV and 25%, with differences under 50% off and 85% right in sign). Trends between faces are barely tested. No measured case had a halogen, a precursor or a large ligand, or was on Mo or a compound.", "A random 75 early fragments were searched again, about three times as hard and from another seed. In rev-vdW-DF2 that found a state over 0.1 eV lower (3% of a mean formation energy) in 6 of them, by at most 0.8 eV. The larger ones among them had had about 50 to 65 starts on PET-MAD, where later ones have 112."], "formation_energy_eV": {"reaction": "2 CH4(g) → CH3CH* + 2 H2(g)", "rev-vdW-DF2": 1.83, "r²SCAN+rVV10": 1.96, "optB88-vdW": 1.88, "RPBE": 2.68, "range": "0.85 eV, 41% of their mean size (0.13 eV without RPBE)", "signs": "agree"}, "in_rev-vdW-DF2": {"bonded": "C to 2 Ru and 1 Si; H to 1 Ru", "bonds_to_the_slab_Å": {"C1–Si(s)": [1.87], "C1–Ru(s)": [2.17, 2.36], "H2–Ru(s)": [1.84]}, "own_bonds_Å": {"C1–H2": 1.19, "C1–C3": 1.53, "C3–H4": 1.1, "C3–H5": 1.1, "C3–H6": 1.1}, "bader_charge_e": -0.89, "bader_charges_e": {"C1": -0.94, "H2": -0.03, "C3": 0.05, "H4": 0.01, "H5": 0.01, "H6": 0.01}, "work_function_eV": {"clean": 5.14, "with_it": 4.76}, "d_band_centre_of_the_bonded_atoms_when_clean_eV": -1.33, "largest_move_of_a_slab_atom_Å": 0.27, "wavenumbers_cm-1": "118 137 226 290 373 510 657 983 993 1023 1345 1412 1421 1536 2052 2906 2966 2995", "poses_and_their_eV_above_it_on_the_structures_mesh": [["C to 2 Ru and 1 Si; H to 1 Ru", 0.0], ["C to 2 Ru and 1 Si; H to 1 Ru (×2); C to 1 Ru", 0.12], ["C to 1 Ru and 1 Si", 0.24]], "structure_Å": "C1 0.00 0.00 1.28; H2 -0.16 -1.14 1.56; C3 0.16 0.56 2.69; H4 -0.66 0.22 3.35; H5 0.15 1.66 2.68; H6 1.12 0.23 3.14; Si(s) -1.21 0.71 0.05; Ru(s) 1.60 0.47 -0.10; Ru(s) -0.01 -1.90 -0.12"}, "run_times": ["a search for a fragment's poses with the learned potential PET-MAD (70 atoms): 107 s on 16 vCPUs (AMD EPYC).", "relaxations with a learned potential, and not DFT (70 atoms): 12 s on one shared H100.", "rev-vdW-DF2 relaxation of a slab, 4 runs (64 to 70 atoms): 22 to 111 s each on 16 vCPUs (AMD EPYC).", "rev-vdW-DF2 single point on a slab, with a search for lower electronic states, 3 runs (64 to 70 atoms): 13 to 322 s each on 16 vCPUs (AMD EPYC).", "r²SCAN+rVV10 single point on a slab, with a search for lower electronic states, 2 runs (64 to 70 atoms): 57 to 88 s each on 16 vCPUs (AMD EPYC).", "optB88-vdW single point on a slab, with a search for lower electronic states, 2 runs (64 to 70 atoms): 25 to 29 s each on 16 vCPUs (AMD EPYC).", "RPBE single point on a slab, with a search for lower electronic states, 2 runs (64 to 70 atoms): 15 to 26 s each on 16 vCPUs (AMD EPYC).", "rev-vdW-DF2 force constants of an adsorbate by finite differences in the DFT code (70 atoms): 448 s on 16 vCPUs (Intel Xeon)."]}